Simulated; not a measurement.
{"formula": "LaZn2Al2", "space_group": "P4/nmm", "property": "orbital make-up of the electronic states", "method": {"name": "r²SCAN, with Löwdin's projections of the states", "program": "our DFT code", "known_error": "In our tests on 61 crystals, our DFT code and VASP agreed within 0.05 eV on a centre and 1 point on a share nine times in ten, but another choice of orbitals often changes a share by 10 to 60% of itself, and typically moves a centre by 0.1 eV, or by 0.3 for an early metal's d and 0.7 for a metal's p."}, "notes": ["Our DFT code projects the states on free atoms' orbitals, made orthogonal by Löwdin's method, and our own script averages over energy, so counts and shares are approximate.", "A shell's centre is the mean energy of the middle 80% of its filled states, over all its element's atoms, and its marks are the means around their 10% and 90% points. Its count includes its share of the bonds, so a formally empty shell has one too.", "In our tests against measurement (in arXiv:1505.05245 and arXiv:2007.11150), r²SCAN put the d states of Zn and Cd 1.6 to 3.2 eV too high.", "Energies are from the Fermi level, and states are counted down to −12 eV, or −17 for La 5d, Zn 3d and Al 3p. A shell may have gaps between its marks, so its centre is a mean and needn't be a level. Weight in a distant band can pull a mark far out, and the centre too.", "Densities of states are of both spins, and are converged to about 5%, except beside narrow peaks and in dips. Those at the Fermi level are averaged over about 0.1 eV, so beside a steep edge they take in its tail.", "The rest of the states lies in shells that aren't named, such as most elements' outer s, or in no orbital, as between the atoms. Most metals' empty p shells aren't projected on, so their neighbours' counts and shares take in part of that weight.", "The d shell of La is wide enough to take in part of the neighbours' states, so its weight in the filled states and at the Fermi level can be too high.", "The f shell of La is empty in the free atom, so its count is mixed in from other states, and its weight in the filled states and at the Fermi level depends much on the projection."], "values": {"filled_shells": {"La 5d": {"electrons_per_atom": 2.6, "centre_eV": -2.05, "lower_mark_eV": -6.1, "upper_mark_eV": -0.4}, "La 4f": {"electrons_per_atom": 0.1, "centre_eV": -1.56, "lower_mark_eV": -4.8, "upper_mark_eV": -0.2}, "Zn 3d": {"electrons_per_atom": 9.9, "centre_eV": -7.53, "lower_mark_eV": -7.8, "upper_mark_eV": -7.3}, "Al 3p": {"electrons_per_atom": 2.7, "centre_eV": -2.67, "lower_mark_eV": -7.0, "upper_mark_eV": -0.7}}, "states_at_the_fermi_level_per_eV_per_atom": 0.3, "mean_states_per_eV_per_atom_in_ranges_from_the_fermi_level": {"−1.5 to 0 eV": 0.53, "−0.3 to 0 eV": 0.34, "0 to 0.3 eV": 0.24, "0 to 1.5 eV": 0.32}, "shares_at_the_fermi_level_percent": {"La 5d": 42, "Al 3p": 35, "La 4f": 4, "Zn 3d": 2, "the rest": 16}, "states_at_the_fermi_level_per_eV_per_atom_of_its_element": {"La 5d": 0.64, "La 4f": 0.067, "Zn 3d": 0.012, "Al 3p": 0.27}}, "structure": {"origin_choice": 2, "cell": {"a": 4.311, "c": 10.703}, "sites": [["La", "2c", 0.25, 0.25, 0.2464], ["Zn", "2a", 0.75, 0.25, 0], ["Zn", "2c", 0.25, 0.25, 0.6359], ["Al", "2b", 0.75, 0.25, 0.5], ["Al", "2c", 0.25, 0.25, 0.8707]], "relaxed_in": "r²SCAN", "starting_structure": "a calculated one from the Alexandria database"}, "ground_state": {"method": "r²SCAN", "program": "our DFT code", "energy_above_hull_meV_per_atom": 24, "magnetic_order": "none"}, "notes_on_the_results": {"notes": ["Within 1.5 eV of the Fermi level the density of states, per eV and atom and averaged over about 0.1 eV, is highest (0.75) at −1.15 eV. It stays above half of that from −1.83 to −0.43 eV, which reaches beyond those 1.5 eV. Within 1.5 eV of the Fermi level it is lowest (0.16) at +0.80 eV.", "The remaining notes are on the crystal's structure and ground state.", "The crystal lies 24 meV per atom above another structure of this formula, a measured one (COD 1523892) in space group I4/mmm."]}, "run_times": {"this_property": ["Our DFT code, r²SCAN single point with density of states (10 atoms, 256 k-points, 1,350-point k-mesh for the density of states): 20 s on 16 vCPUs (Intel Xeon)."]}}